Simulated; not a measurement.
{"formula": "Th2Co7", "space_group": "P6_3/mmc", "property": "magnetic ground state among collinear orders", "method": {"name": "r²SCAN", "program": "dft", "known_error": "On metals of V to Ni other than oxides and halides in our tests, it told rightly whether a magnet has a net moment or is an antiferromagnet in 82 of 96, made strong magnets' net moments 14% too large on average, and gave moments to 13 of 22 that have no magnetic order. Its competing phases and elements may have used any of our builds. Put on one zero, their energies agreed within 0.13 meV per atom in nine of ten, but about one magnetic run in fifty ended in another state."}, "notes": ["The moments are spins alone, and a site's is that within a sphere whose radius is about 0.4 of its atom's shortest bond.", "A label such as Th1 counts that element's sites, in the structure's order.", "The values with spin–orbit coupling rest on a further run, with no atom moved and the spins started along c. All the others leave it out.", "Moments that are too large can reverse the polarisation's sign, as they do in iron.", "r²SCAN puts the magnetic metals Cr, Fe and Co too low in energy beside many of their compounds, so one that has been made can seem unstable, most of all where that element is among its competing phases.", "In our tests r²SCAN made most magnetic metals' net moments too large, a few by over half. A weak moment can be several times too large, and even a large one may not be real."], "caution": "Some of these results are doubtful; see the notes after them.", "structure": {"cell": {"a": 4.915, "c": 25.343}, "sites": [["Th", "4f", "1/3", "2/3", 0.0311], ["Th", "4f", "1/3", "2/3", 0.1756], ["Co", "2a", 0, 0, 0], ["Co", "4e", 0, 0, 0.1681], ["Co", "4f", "1/3", "2/3", 0.6672], ["Co", "6h", 0.8334, 0.6668, 0.25], ["Co", "12k", 0.1658, 0.3316, 0.5891]], "relaxed_in": "r²SCAN", "starting_structure": "a calculated one from the Materials Project"}, "values": {"magnetic_order": "ferromagnetic", "kind_of_order_is_decided_in_this_method": false, "net_moment_μB_per_formula_unit": 8.15, "magnetisation_T": 0.72, "site_moments_μB": {"Th1": -0.33, "Th2": -0.28, "Co1": 1.13, "Co2": 1.5, "Co3": 1.45, "Co4": 1.66, "Co5": 1.47}, "spin_polarisation_at_fermi_level_percent": -60, "with_spin_orbit": {"sizes_of_spin_moments_μB": {"Th": 0.29, "Co": {"from": 1.13, "to": 1.66}}, "net_spin_moment_μB_per_formula_unit": 8.22}, "without_it_on_the_same_k_points": {"sizes_of_spin_moments_μB": {"Th": 0.31, "Co": {"from": 1.13, "to": 1.66}}, "net_spin_moment_μB_per_formula_unit": 8.14}, "list_of_orders": [{"order": "parallel spins", "energy_meV_per_magnetic_atom": -2.6}, {"order": "spins opposed in none of the Co3–Co5 pairs at 2.44 Å, none of the Co2–Co5 pairs at 2.45 Å, none of the Co2–Co4 pairs at 2.51 Å and half of the Co1–Co5 pairs at 2.66 Å", "energy_meV_per_magnetic_atom": -2.2}, {"order": "spins opposed in none of the Co3–Co5 pairs at 2.44 Å, none of the Co2–Co5 pairs at 2.45 Å, all of the Co2–Co4 pairs at 2.51 Å and half of the Co1–Co5 pairs at 2.66 Å", "energy_meV_per_magnetic_atom": 21}, {"order": "spins opposed in all of the Co3–Co5 pairs at 2.44 Å, all of the Co2–Co5 pairs at 2.45 Å, none of the Co2–Co4 pairs at 2.51 Å and all of the Co1–Co5 pairs at 2.66 Å", "energy_meV_per_magnetic_atom": 42}]}, "ground_state": {"method": "r²SCAN", "program": "dft", "energy_above_hull_meV_per_atom": 53}, "notes_on_the_results": {"notes": ["By their coarse meshes of k-points, the list's energies can be several meV off.", "The polarisation is averaged over about 0.1 eV, and is negative since it favours the minority spin.", "The magnetic order is undecided, since the lowest states are too close to rank with confidence. One of them has a net moment of 0.3 μB per formula unit, and the values are for another. The opposed moments on Th are too small to count in the order's name, and over 0.5 μB they would make it ferrimagnetic.", "This is the lowest state found from 21 collinear starts. The list's distances and energies, per Co, are from rougher runs with fewer k-points, on the structure relaxed from parallel spins. With the two compared states relaxed and with the full k-points, the best other state lies 0.2 meV per Co higher. The list leaves out further states, from +25 up."]}}